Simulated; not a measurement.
{"formula": "Ba6SbB3S12", "space_group": "P2_1/c", "property": "relaxed structure and ground state", "method": {"name": "MS2", "program": "VASP 6.6.1", "in_general": "The crystal is relaxed with density functional theory in VASP, a plane-wave PAW code, using MS2, a meta-GGA functional, with spin. DFT starts from a learned potential's guess (PET-MAD or PET-OMat) where that lies near the starting structure, and from the starting structure too where the guess goes far. A few collinear magnetic orders are tried wherever a moment survives, and the relaxation keeps the starting symmetry unless such an order lowers it. All this is at 0 K, for perfectly ordered crystals, without zero-point energy, spin–orbit coupling, a Hubbard U or long-range dispersion forces. VASP gives the energies, forces and stresses, and our own optimiser moves the atoms and the cell, with the stress corrected for the finite cutoff. In our tests, runs on one structure settled in states up to 0.17 eV per atom apart, and volumes were up to 8% too small."}, "values": {"volume_Å3_per_atom": 25.81, "density_g_per_cm3": 3.99, "formation_energy_eV_per_atom": -1.561, "band_gap_eV": 2.88, "least_direct_gap_eV": 2.89, "magnetic_order": "none"}, "structure": {"cell": {"a": 12.975, "b": 21.166, "c": 8.449, "beta": 101.81}, "sites": [["Ba", "4e", 0.0126, 0.1583, 0.3688], ["Ba", "4e", 0.1094, 0.6316, 0.6613], ["Ba", "4e", 0.2637, 0.0831, 0.0583], ["Ba", "4e", 0.2685, 0.0122, 0.5527], ["Ba", "4e", 0.3665, 0.6377, 0.4064], ["Ba", "4e", 0.4874, 0.6664, 0.9712], ["Sb", "4e", 0.2594, 0.2475, 0.2366], ["B", "4e", 0.0563, 0.0061, 0.7685], ["B", "4e", 0.2382, 0.7206, 0.0286], ["B", "4e", 0.4715, 0.5309, 0.7342], ["S", "4e", 0.0785, 0.0183, 0.2418], ["S", "4e", 0.0922, 0.0848, 0.7105], ["S", "4e", 0.1097, 0.2048, 0.038], ["S", "4e", 0.1387, 0.7357, 0.3935], ["S", "4e", 0.1635, 0.5477, 0.3474], ["S", "4e", 0.2275, 0.6355, 0.0329], ["S", "4e", 0.2627, 0.153, 0.4152], ["S", "4e", 0.3373, 0.5554, 0.7323], ["S", "4e", 0.3495, 0.7418, 0.6594], ["S", "4e", 0.4066, 0.2065, 0.1247], ["S", "4e", 0.4356, 0.4117, 0.3138], ["S", "4e", 0.4921, 0.5495, 0.2071]], "relaxed_in": "MS2", "starting_structure": "a measured one from the Crystallography Open Database", "before_relaxation": {"space_group": "P2_1/c", "cell": {"a": 12.925, "b": 21.139, "c": 8.419, "beta": 101.74}, "sites": [["Ba", "4e", 0.0126, 0.159, 0.3737], ["Ba", "4e", 0.1091, 0.6313, 0.6559], ["Ba", "4e", 0.2638, 0.0829, 0.0563], ["Ba", "4e", 0.2687, 0.0124, 0.5466], ["Ba", "4e", 0.3694, 0.6373, 0.403], ["Ba", "4e", 0.4865, 0.667, 0.9672], ["Sb", "4e", 0.2602, 0.2471, 0.2368], ["B", "4e", 0.0562, 0.0051, 0.7679], ["B", "4e", 0.2359, 0.7206, 0.0245], ["B", "4e", 0.4715, 0.5309, 0.734], ["S", "4e", 0.0785, 0.0196, 0.2357], ["S", "4e", 0.0914, 0.0843, 0.7092], ["S", "4e", 0.1116, 0.2049, 0.0375], ["S", "4e", 0.1332, 0.7378, 0.3924], ["S", "4e", 0.1647, 0.5492, 0.3426], ["S", "4e", 0.2311, 0.6351, 0.0287], ["S", "4e", 0.2633, 0.1532, 0.4149], ["S", "4e", 0.3364, 0.5559, 0.7263], ["S", "4e", 0.3461, 0.7396, 0.6566], ["S", "4e", 0.4083, 0.2063, 0.1268], ["S", "4e", 0.4335, 0.4127, 0.3144], ["S", "4e", 0.4939, 0.5497, 0.2012]]}}, "measured": ["The calculation began from the structure of COD 4342932 (Li et al., Inorganic Chemistry, 2015, doi:10.1021/acs.inorgchem.5b00189)."], "notes_on_the_results": {"notes": ["Relaxed Ba₆SbB₃S₁₂: space group P2_1/c, 88 atoms in the primitive cell, 25.81 Å³ per atom, 3.99 g/cm³", "Neighbours: Ba1 has 9 S at 3.11 to 3.81 Å. Ba2 has 9 S (8 at 3.19 to 3.40 and 1 at 3.89 Å) [1 more S at 4.46 Å]. Ba3 and Ba6 have 9 S at 3.17 to 3.58 Å. Ba4 has 8 S at 3.17 to 3.34 Å. Ba5 has 9 S at 3.11 to 3.59 Å. Sb has 3 S (2 at 2.46 and 1 at 2.50 Å) [SbS₃ trigonal pyramid]. B1, B2 and B3 have 3 S at 1.79 to 1.82 Å. S1, S2, S11 and S12 have 1 B at 1.81 to 1.82 Å and 4 Ba at 3.17 to 3.45 Å. S3, S7 and S10 have 1 Sb at 2.46 to 2.50 Å and 4 Ba at 3.19 to 3.51 Å. S4, S5, S6 and S8 have 1 B at 1.79 to 1.81 Å and 5 Ba at 3.11 to 3.81 Å. S9 has 1 B at 1.81 Å and 5 Ba (4 at 3.11 to 3.28 and 1 at 3.89 Å). The shortest Ba–B distance is 3.48 Å and Ba–Sb 3.80 Å.", "Formation energy: −1.561 eV per atom, from bcc Ba (space group Im-3m), rhombohedral Sb (space group R-3m), α-rhombohedral B (space group R-3m) and orthorhombic S₈ (space group Fddd).", "Magnetism: no moments survive from a start with parallel spins.", "Band gap (MS2): 2.88 eV, indirect, from a point near k = (0.22, 0, −0.33) to a point near k = (0.11, 0.02, −0.14). At their nearest, the two edges' k-points lie 0.14 Å⁻¹ apart. The least direct gap is 2.89 eV, at a point near k = (0.17, 0, −0.16). Here k is in the reciprocal axes of the conventional cell."]}, "run_times": {"this_calculation": ["The learned potential PET-MAD, first guess at the structure, which DFT may not use (88 atoms): 20 s on 4 vCPUs (AMD EPYC).", "VASP, MS2 single point, 2 runs (88 atoms): 50 min (4 k-points, spin-polarised, light settings) and 1.8 h (12 k-points) on 16 vCPUs (AMD EPYC).", "The learned potential PET-OMat, finite-difference Hessian to precondition DFT's relaxation (88 atoms): 60 s on 4 vCPUs (AMD EPYC).", "VASP, MS2 relaxation (88 atoms, 4 k-points, 4 steps): 71 min on 32 vCPUs (AMD EPYC).", "VASP, MS2 single point with band energies (88 atoms, 6 k-points, bands at 102 k-points): 6.1 h on 32 vCPUs (AMD EPYC).", "Together these used 274 vCPU-hours."]}}